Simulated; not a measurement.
{"formula": "CuMg2F6", "space_group": "P4_2/mnm", "property": "altermagnetism and spin splitting", "method": {"name": "r²SCAN+U (U = 3 eV on Cu)", "program": "dft", "known_error": "Its classing of a given order agreed with a second analysis for all 137 antiferromagnets in our tests, so it is as sure as the calculated order and structure."}, "notes": ["In the calculated order, spins are opposed in half of the Cu–Cu pairs at 4.59 Å and in half at 5.70 Å. The real crystal's pattern can be another.", "The remaining notes are on the crystal's structure and ground state.", "In our tests on five chlorides and bromides, the gap in r²SCAN with a U was up to 1.5 eV too narrow. We have tested no fluoride, whose gap may be several eV too narrow.", "r²SCAN+U can choose the wrong magnetic order, or give one to a crystal that really has none."], "values": {"is_altermagnet": false, "largest_spin_moment_within_a_sphere_μB": 0.84, "best_other_order_less_best_altermagnet_meV_per_magnetic_atom": -1.2}, "structure": {"cell": {"a": 4.586, "c": 9.368}, "sites": [["Cu", "2a", 0, 0, 0], ["Mg", "4e", 0, 0, 0.3319], ["F", "4f", 0.2987, 0.2987, 0], ["F", "8j", 0.2996, 0.2996, 0.3284]], "relaxed_in": "r²SCAN+U (U = 3 eV on Cu)", "starting_structure": "a calculated one from the Alexandria database"}, "ground_state": {"method": "r²SCAN+U", "program": "dft", "energy_above_hull_meV_per_atom": 16, "magnetic_order": "antiferromagnetic"}, "notes_on_the_results": {"notes": ["It isn't an altermagnet, since a translation takes one spin's atoms to the other's, which makes the two spins' bands the same at every k-point. Of the orders that were searched, the best altermagnet lies 1.2 meV per Cu higher."]}}